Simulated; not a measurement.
{"subject": "A step of wet etching: the Si–Si bond of Si(OH)₃–Si(SiH₃)(GeH₃)₂, attacked in water by HO₂⁻, as an oxidant, with 3 further water molecules", "context": "The cluster is a free molecule that stands for one site of SiGe, with no lattice to hold it. The etchant is met in the SC-1 clean. Clusters and etchants are crossed systematically, so this needn't be a workable etch, and one step's rate isn't a film's etch rate.", "cluster_smiles": "O[Si:1](O)(O)[Si:2]([SiH3])([GeH3])[GeH3]", "etchant_smiles": "[O-:3][OH:4]", "numbered_atoms": "1 is the centre, 2 leaves it, and 3 or an atom like it attacks, and parts from 4. Protons on N, O, S and halogens are free to move, so the names are of the starting forms.", "total_charge": -1, "method": {"search": "A learned potential (OrbMol-v2), with a correction for the solvent that we fitted to DFT, searched at random for the complexes, intermediates and saddles, with protons passing directly or by way of the other molecules. It kept only paths on which the named etchant breaks the named bond, though a water may bind the centre too, and which leave the cluster's other bonds whole. So an attack by another of the molecules, on another bond or on a capping group may be faster. Most of that search ran on a quicker network that we taught to copy the potential, which then refined the lowest. All structures are closed shells, so no path by way of radicals, or of the solid's own electrons and holes, was searched.", "structures_and_vibrations": "B3LYP-D4 in PySCF, in a C-PCM continuum of water with SMD's radii (but at least 2 Å for metals), then converged the lowest candidates, followed each saddle downhill to both its ends by relaxations in short steps, and gave the vibrations, by differences of its forces. Its basis is def2-SVP on H to F, and def2-TZVP on heavier atoms without the main groups' f functions, with diffuse functions on N, chalcogens and halogens. Every structure, vibration and energy here is from DFT or beyond. ", "energies": "Final energies are single points by PySCF, in the def2-TZVPD basis with density fitting, in SMD's continuum of water at 25 °C, with SMD18's radii for Br and I and at least 2 Å for each metal. Elements past Kr have def2's scalar-relativistic core potentials, and there is no other relativity, no spin–orbit coupling and no counterpoise correction. The second continuum is C-PCM, with 1.2 times the van der Waals radii (1.32 Å for H, and at least 2.4 Å for metals) and no surface tensions. The values in a vacuum are on the same structures. There most ions with two or more negative charges don't bind their last electrons, which only the basis holds in. CCSD(T) is a composite estimate of its basis limit in a vacuum, with ωB97M-V's solvation energy added: Hartree–Fock in quadruple zeta, MP2's correlation extrapolated from triple and quadruple zeta (both by PySCF), and Psi4's DLPNO-CCSD(T) less its local MP2 in triple zeta, with its normal cut-offs, but for a tight one on pairs and looser ones on triples. The bases are jun-cc-pV(n+d)Z for H, B to F and Al to Cl, cc-pwCVnZ for the d block, and aug-cc-pwCVnZ less its highest diffuse shell for the heavier p block, with core potentials from Cu on. The d block's outer cores and the heavier p block's d shells are correlated, and other cores are frozen. On 14 small reactions of ours, the local approximation was 0.014 eV (0.6% of their mean size) from canonical CCSD(T) on average, and at most 0.04 eV (3%), and bound every complex a little too weakly.", "charges_and_bond_orders": "Charges, Wiberg's bond orders (both in intrinsic atomic orbitals) and frontier levels are ωB97M-V's in SMD. Atoms are numbered by their lines in that point's own structure, and angles are in degrees.", "free_energies": "A free energy adds to each method's energy the zero-point and thermal terms of a rigid rotor and harmonic oscillator, with Grimme's free-rotor entropy for soft modes, at 1 mol/L. Each state is the lowest arrangement that was found for it, with no symmetry number or entropy of conformers, so values are for one bond. Changes of conformer and of hydrogen bonds, the moves of protons away from an intermediate's centre or within the reactants' and products' complexes, and a metal's uptake of water are all taken to be fast.", "barriers_and_rates": "The barrier is the largest rise in free energy along the path, from the separate reactants, their complex, or any intermediate that is reached before that rise's top. B3LYP-D4, with estimated thermal terms, judges which minima off the path are so reached. But where such a minimum seemed deep enough to raise the barrier, and its way in lay within about 30 kJ/mol of that top, ωB97M-V at 25 °C settles it for all methods. Every method's barrier is along the path that is lowest by ωB97M-V, which needn't be its own lowest. Rates are Eyring's, with no tunnelling or recrossing. The continuum is that of pure water at 25 °C at every temperature, which is a rough stand-in for a hot or concentrated bath, and its own entropy is counted in the energy. Bringing molecules together costs a gas's entropy here, so a barrier from the separate reactants probably grows too fast with temperature, by roughly 15 kJ/mol in 100 K, and these rates give no reliable activation energy."}, "known_errors": "These calculations missed their check against measurements, in every method. On 31 measured rates of molecules in water, ωB97M-V's barriers are 13 kJ/mol (17%) off on average, which is over a hundredfold in rate. It orders 49 of 53 clearly different pairs of molecules' rates rightly, but its differences are about as far off as the measured ones are large. Against 19 etch rates of Si, Ge and their compounds, each taken as one site's barrier, it's 27 kJ/mol (30%) off, and orders only 16 of 21 clear pairs rightly, so it doesn't predict selectivities. Its 22 activation energies are 30 kJ/mol (51%) too low on average. No molecule tested an oxidation, fluoride's attack on Si, or any bond of Si or Ge but Si–O, and nothing tested HfO₂, ZrO₂, a low-k film or any III–V compound but AlN. For Si–Si and Si–H bonds, ωB97M-V's barriers are 4 kJ/mol (5%) off on average against five etch rates of silicon, in baths with no oxidant. In our oxidations by peroxides, ωB97M-V is on average 14 kJ/mol (about 12% of the barrier) above CCSD(T) at 100 highest saddles whose O–O is over 1.7 Å, by up to 49, but on average level with it at 292 shorter ones. So a barrier with a long O–O is probably too high, and its choice between two mechanisms with unlike O–O lengths is unreliable. The products' complex is the lowest oxidised form that was found, which may lie further steps beyond the last saddle. In our own tests, three new searches in place of the one, with an earlier and less thorough way of following them up, moved 102 barriers by 4 kJ/mol (6%) on average, 13 of them by over 10, and by at most 26. Converging and vibrating the structures again in a triple-zeta basis on every atom moved 21 smaller cases' barriers by 1.2 kJ/mol (1.4%) on average, and by at most 4. The forces leave out the grid's response. Adding it, on a finer grid, moved 34 structures' free energies by 0.3 kJ/mol on average (0.4% of a typical barrier), and by at most 3.", "separate_reactants": {"about": "The zero of every level is the cluster alone at 1 mol/L, and the etchant together with its waters at 1 mol/L, each in the continuum. The etchant's waters are arranged as in a further search, for forms with fewer hydrogen bonds, whose softer vibrations lower the free energy. ", "cluster": {"centre": "Si2", "centre's_charge": 1.59, "centre's_neighbours": [{"atoms": "Si2–Si5", "group": "Si(Ge)(Ge)(Si), which leaves", "length_ang": 2.329, "bond_order": 0.88, "charge": -0.2}, {"atoms": "Si2–O1", "group": "OH", "length_ang": 1.65, "bond_order": 0.74, "charge": -0.91, "hydrogen_bonds_accepted": 0, "angle_from_the_leaving_atom": 114}, {"atoms": "Si2–O3", "group": "OH", "length_ang": 1.65, "bond_order": 0.74, "charge": -0.91, "hydrogen_bonds_accepted": 0, "angle_from_the_leaving_atom": 114}, {"atoms": "Si2–O4", "group": "OH", "length_ang": 1.65, "bond_order": 0.76, "charge": -0.91, "hydrogen_bonds_accepted": 0, "angle_from_the_leaving_atom": 106}], "highest_filled_eV": -9.524, "lowest_empty_eV": 0.748, "imaginary_modes_counted_as_real_per_cm": ["32i"]}, "etchant_with_its_waters": {"molecules": "HO₂⁻ + 3 H₂O", "highest_filled_eV": -8.871, "imaginary_modes_counted_as_real_per_cm": ["54i"]}}, "mechanism": "oxidation in several steps", "lowest_path_found": [{"point": "the reactants' complex", "molecules": "Ge₂Si₃H₁₁O₃⁻ + H₂O₂ + 3 H₂O", "free_energy_at_25_C_kJ_per_mol": {"ωB97M-V": -5.2, "PBE0-D3(BJ)": -10.7, "r²SCAN-D4": -12.9, "LC-ωPBE-D3(BJ)": -1.9, "ωB97M-V in C-PCM": -5.9}, "energy_without_thermal_terms_by_ωB97M-V_kJ_per_mol": -90.8, "centre": "Si2", "centre's_charge": 1.57, "centre's_neighbours": [{"atoms": "Si2–Si5", "group": "Si(Ge)(Ge)(Si), which leaves", "length_ang": 2.353, "bond_order": 0.82, "charge": -0.23}, {"atoms": "Si2–O1", "group": "OH", "length_ang": 1.66, "bond_order": 0.73, "charge": -0.94, "hydrogen_bonds_accepted": 0, "angle_from_the_leaving_atom": 109}, {"atoms": "Si2–O3", "group": "O", "length_ang": 1.601, "bond_order": 0.92, "charge": -1.03, "hydrogen_bonds_accepted": 3, "angle_from_the_leaving_atom": 112}, {"atoms": "Si2–O4", "group": "OH", "length_ang": 1.669, "bond_order": 0.7, "charge": -0.92, "hydrogen_bonds_accepted": 0, "angle_from_the_leaving_atom": 108}]}, {"point": "saddle 1", "what": "Between the two ends of its descents, Si2–O9 forms and H14 moves from O9 to O1.", "unstable_mode_per_cm": "108i", "that_mode_mostly_changes": ["Si2–O9"], "free_energy_at_25_C_kJ_per_mol": {"ωB97M-V": 29.4, "PBE0-D3(BJ)": 34.9, "r²SCAN-D4": 29.9, "LC-ωPBE-D3(BJ)": 39.0, "ωB97M-V in C-PCM": 27.9}, "energy_without_thermal_terms_by_ωB97M-V_kJ_per_mol": -58.5, "centre": "Si2", "centre's_charge": 1.57, "centre's_neighbours": [{"atoms": "Si2–Si5", "group": "Si(Ge)(Ge)(Si), which leaves", "length_ang": 2.342, "bond_order": 0.83, "charge": -0.18}, {"atoms": "Si2–O1", "group": "OH", "length_ang": 1.686, "bond_order": 0.67, "charge": -0.88, "hydrogen_bonds_accepted": 1, "angle_from_the_leaving_atom": 115}, {"atoms": "Si2–O3", "group": "OH", "length_ang": 1.657, "bond_order": 0.75, "charge": -0.92, "hydrogen_bonds_accepted": 0, "angle_from_the_leaving_atom": 120}, {"atoms": "Si2–O4", "group": "OH", "length_ang": 1.682, "bond_order": 0.68, "charge": -0.96, "hydrogen_bonds_accepted": 0, "angle_from_the_leaving_atom": 104}, {"atoms": "Si2–O9", "group": "O(O)", "length_ang": 2.287, "bond_order": 0.24, "charge": -0.56, "hydrogen_bonds_accepted": 1, "angle_from_the_leaving_atom": 77}]}, {"point": "intermediate 1", "what": "an adduct", "molecules": "Ge₂Si₃H₁₃O₅⁻ + 3 H₂O", "free_energy_at_25_C_kJ_per_mol": {"ωB97M-V": 5.0, "PBE0-D3(BJ)": 12.9, "r²SCAN-D4": 1.8, "LC-ωPBE-D3(BJ)": 17.0, "ωB97M-V in C-PCM": 3.3}, "energy_without_thermal_terms_by_ωB97M-V_kJ_per_mol": -80.1, "centre": "Si2", "centre's_charge": 1.58, "centre's_neighbours": [{"atoms": "Si2–Si5", "group": "Si(Ge)(Ge)(Si), which leaves", "length_ang": 2.382, "bond_order": 0.77, "charge": -0.19}, {"atoms": "Si2–O1", "group": "OH", "length_ang": 1.752, "bond_order": 0.57, "charge": -0.96, "hydrogen_bonds_accepted": 0, "angle_from_the_leaving_atom": 92}, {"atoms": "Si2–O3", "group": "OH", "length_ang": 1.691, "bond_order": 0.7, "charge": -0.92, "hydrogen_bonds_accepted": 0, "angle_from_the_leaving_atom": 124}, {"atoms": "Si2–O4", "group": "OH", "length_ang": 1.698, "bond_order": 0.66, "charge": -0.88, "hydrogen_bonds_accepted": 1, "angle_from_the_leaving_atom": 118}, {"atoms": "Si2–O9", "group": "O(O)", "length_ang": 1.821, "bond_order": 0.5, "charge": -0.56, "hydrogen_bonds_accepted": 1, "angle_from_the_leaving_atom": 82}]}, {"point": "saddle 2", "what": "Between the two ends of its descents, Si5–O9 forms, Si2–Si5 breaks, O9–O10 breaks and H15 moves from O3 to O10.", "unstable_mode_per_cm": "445i", "that_mode_mostly_changes": ["O9–O10", "Si5–O9"], "free_energy_at_25_C_kJ_per_mol": {"ωB97M-V": 29.8, "PBE0-D3(BJ)": 24.9, "r²SCAN-D4": -6.2, "LC-ωPBE-D3(BJ)": 58.7, "ωB97M-V in C-PCM": 25.5}, "energy_without_thermal_terms_by_ωB97M-V_kJ_per_mol": -49.0, "centre": "Si2", "centre's_charge": 1.66, "centre's_neighbours": [{"atoms": "Si2–Si5", "group": "Si(Ge)(Ge)(O)(Si), which leaves", "length_ang": 2.48, "bond_order": 0.58, "charge": -0.13}, {"atoms": "Si2–O1", "group": "OH", "length_ang": 1.695, "bond_order": 0.65, "charge": -0.89, "hydrogen_bonds_accepted": 1, "angle_from_the_leaving_atom": 113}, {"atoms": "Si2–O3", "group": "OH", "length_ang": 1.682, "bond_order": 0.7, "charge": -0.92, "hydrogen_bonds_accepted": 0, "angle_from_the_leaving_atom": 134}, {"atoms": "Si2–O4", "group": "OH", "length_ang": 1.716, "bond_order": 0.62, "charge": -0.93, "hydrogen_bonds_accepted": 0, "angle_from_the_leaving_atom": 92}, {"atoms": "Si2–O9", "group": "O(O)(Si)", "length_ang": 1.731, "bond_order": 0.6, "charge": -0.59, "hydrogen_bonds_accepted": 0, "angle_from_the_leaving_atom": 68}], "other_changing_bonds": [{"atoms": "Si5–O9", "length_ang": 2.445, "bond_order": 0.18}, {"atoms": "O9–O10", "length_ang": 1.652, "bond_order": 0.77}]}, {"point": "the products' complex", "molecules": "Ge₂Si₃H₁₁O₄⁻ + 4 H₂O", "free_energy_at_25_C_kJ_per_mol": {"ωB97M-V": -514.1, "PBE0-D3(BJ)": -493.9, "r²SCAN-D4": -509.9, "LC-ωPBE-D3(BJ)": -499.5, "ωB97M-V in C-PCM": -520.7}, "energy_without_thermal_terms_by_ωB97M-V_kJ_per_mol": -597.5, "centre": "Si2", "centre's_charge": 1.86, "centre's_neighbours": [{"atoms": "Si2–Si5", "group": "Si(Ge)(Ge)(O)(Si), which leaves", "length_ang": 3.123, "bond_order": 0, "charge": 0.61}, {"atoms": "Si2–O1", "group": "OH", "length_ang": 1.648, "bond_order": 0.73, "charge": -0.95, "hydrogen_bonds_accepted": 0}, {"atoms": "Si2–O3", "group": "O", "length_ang": 1.59, "bond_order": 0.94, "charge": -1.08, "hydrogen_bonds_accepted": 2}, {"atoms": "Si2–O4", "group": "OH", "length_ang": 1.652, "bond_order": 0.72, "charge": -0.95, "hydrogen_bonds_accepted": 0}, {"atoms": "Si2–O9", "group": "O(Si)", "length_ang": 1.665, "bond_order": 0.65, "charge": -1.01, "hydrogen_bonds_accepted": 0}], "imaginary_modes_counted_as_real_per_cm": ["20i"]}], "barrier": {"at_25_C_kJ_per_mol": {"ωB97M-V": 35.0, "PBE0-D3(BJ)": 45.6, "r²SCAN-D4": 42.8, "LC-ωPBE-D3(BJ)": 60.6, "ωB97M-V in C-PCM": 33.8}, "range_over_the_methods_kJ_per_mol": 26.8, "that_range_as_percent_of_ωB97M-V's_barrier": 77, "by_ωB97M-V_it_runs": "from the reactants' complex to saddle 2", "its_parts_by_ωB97M-V_kJ_per_mol": {"energy_in_a_vacuum": 27.6, "the_continuum": 14.2, "zero_point_energy": -6.4, "thermal_enthalpy": 0.5, "minus_T_times_entropy": -0.9}, "the_same_rise_by_the_structures'_B3LYP-D4_kJ_per_mol": 40.3}, "rates": [{"celsius": 25, "barrier_by_ωB97M-V_kJ_per_mol": 35.0, "log10_of_the_rate_per_second_with_1_mol_per_L_of_etchant": {"ωB97M-V": 6.7, "PBE0-D3(BJ)": 4.8, "r²SCAN-D4": 5.3, "LC-ωPBE-D3(BJ)": 2.2, "ωB97M-V in C-PCM": 6.9}, "log10_of_the_dilute_rate_constant_from_the_separate_reactants_by_ωB97M-V_L_per_mol_s": 7.6}, {"celsius": 80, "barrier_by_ωB97M-V_kJ_per_mol": 42.3, "log10_of_the_rate_per_second_with_1_mol_per_L_of_etchant": {"ωB97M-V": 6.6, "PBE0-D3(BJ)": 5.8, "r²SCAN-D4": 6.4, "LC-ωPBE-D3(BJ)": 2.4, "ωB97M-V in C-PCM": 6.8}}], "net_reaction": {"about": "That bond's reaction with the neutral reagent, between separate molecules in the continuum with no explicit water, each at 1 mol/L but for water, which is pure. The path's own products may differ from these, as by taking up water. Against eight measured equilibria, ωB97M-V's net reactions are 28 kJ/mol (109%) too favourable for the four in which HF replaces a borate's OH, and 6 (47%) off on average for the rest.", "smiles": "OO + O[Si](O)(O)[Si]([SiH3])([GeH3])[GeH3] >> O + O[Si](O)(O)O[Si]([SiH3])([GeH3])[GeH3]", "free_energy_at_25_C_kJ_per_mol": {"ωB97M-V": -512.5, "PBE0-D3(BJ)": -487.4, "r²SCAN-D4": -502.1, "LC-ωPBE-D3(BJ)": -501.4, "CCSD(T)": -522.4, "ωB97M-V in C-PCM": -510.7}, "energy_without_thermal_terms_by_ωB97M-V_kJ_per_mol": -528.8}, "other_saddles_or_held_points": {"about": "These are the structures' own B3LYP-D4 energies, with no thermal terms, above the reactants' complex. None is on the paths above.", "list": [{"between": ["the products' complex", "an intermediate with the bond broken and a new group on the centre"], "is_a_saddle": true, "energy_kJ_per_mol": 42.1, "changing_bonds_ang": ["Si–O 2.79", "O–O 1.60"]}, {"between": ["the products' complex", "an intermediate with the bond broken and a new group on the centre"], "is_a_saddle": true, "energy_kJ_per_mol": 53.9, "changing_bonds_ang": ["Si–O 2.80", "O–O 1.59", "O–H 2.02"]}, {"between": ["an intermediate with the bond broken and a new group on the centre", "an adduct"], "is_a_saddle": true, "energy_kJ_per_mol": 57.2, "changing_bonds_ang": ["Si–Si 2.85"]}, {"between": ["intermediate 1", "an intermediate with the bond broken and a new group on the centre"], "is_a_saddle": true, "energy_kJ_per_mol": 60.6, "changing_bonds_ang": ["Si–Si 3.09"]}, {"between": ["the reactants' complex", "an intermediate with the bond whole"], "is_a_saddle": true, "energy_kJ_per_mol": 63.7, "changing_bonds_ang": ["Si–O 2.39"]}, {"between": ["the reactants' complex", "an adduct"], "is_a_saddle": true, "energy_kJ_per_mol": 68.1, "changing_bonds_ang": ["Si–O 2.41"]}, {"between": ["the products' complex", "an intermediate with the bond whole"], "is_a_saddle": true, "energy_kJ_per_mol": 80.6, "changing_bonds_ang": ["Si–Si 2.43", "Si–O 2.29", "O–O 1.60"]}]}, "starts_in_the_search": 7887, "series": ["Si(OH)₃ bound to a larger piece of Si or SiGe, in which what changes is the group that leaves", "Si(OH)₃–Si(SiH₃)(GeH₃)₂ with each etchant"], "structures_ang": {"the separate cluster": ["O 2.295 1.696 -0.668", "Si 1.050 1.460 0.389", "O 1.892 1.345 1.803", "O 0.004 2.736 0.398", "Si -0.239 -0.419 -0.098", "Si 1.203 -2.253 -0.294", "Ge -1.801 -0.771 1.679", "Ge -1.390 -0.039 -2.160", "H 2.082 1.806 -1.607", "H 1.396 1.192 2.622", "H 0.343 3.627 0.582", "H 1.978 -2.443 0.961", "H 2.163 -2.046 -1.411", "H 0.435 -3.497 -0.563", "H -1.061 -0.944 3.022", "H -2.755 0.435 1.801", "H -2.645 -2.037 1.421", "H -0.389 0.322 -3.277", "H -2.169 -1.298 -2.593", "H -2.391 1.125 -2.009"], "the reactants' complex": ["O 2.539 0.471 0.411", "Si 1.384 -0.686 0.128", "O 0.562 -1.038 1.457", "O 2.304 -1.949 -0.459", "Si -0.032 0.034 -1.608", "Si -0.617 2.286 -1.368", "Ge 1.065 -0.210 -3.719", "Ge -2.032 -1.277 -1.671", "O 1.881 1.426 2.930", "O 1.499 0.183 3.561", "O -0.543 2.528 2.768", "O -0.694 -3.417 1.439", "O -1.706 0.196 2.053", "H 2.403 0.954 1.260", "H 1.139 -0.356 2.777", "H 1.826 -2.724 -0.788", "H 0.601 3.139 -1.296", "H -1.431 2.755 -2.523", "H -1.410 2.521 -0.132", "H 2.405 0.560 -3.744", "H 1.375 -1.696 -4.006", "H 0.199 0.321 -4.883", "H -2.977 -0.933 -0.498", "H -2.821 -1.054 -2.981", "H -1.704 -2.785 -1.575", "H -2.274 0.188 1.269", "H 1.008 1.917 2.868", "H -0.616 3.164 2.040", "H -0.228 -2.536 1.448", "H -1.184 -3.419 0.602", "H -0.874 -0.292 1.777", "H -1.049 1.727 2.463"], "saddle 1": ["O -1.133 0.341 -1.928", "Si -1.176 1.005 -0.378", "O -2.655 1.518 0.167", "O -0.559 2.531 -0.724", "Si 0.371 0.112 1.137", "Si -0.671 -1.289 2.685", "Ge 1.631 1.807 2.263", "Ge 1.984 -1.222 -0.024", "O -2.039 -1.069 0.055", "O -3.454 -1.028 0.407", "O 1.179 0.483 -3.377", "O 2.067 2.443 -1.668", "O -1.455 -3.390 -1.067", "H -1.503 -0.558 -1.916", "H -3.245 0.761 0.372", "H 0.378 2.551 -1.023", "H -2.075 -0.873 2.962", "H 0.033 -1.273 4.003", "H -0.685 -2.705 2.234", "H 2.526 1.211 3.376", "H 0.712 2.854 2.935", "H 2.562 2.571 1.294", "H 3.016 -0.348 -0.771", "H 1.323 -2.152 -1.066", "H 2.774 -2.123 0.956", "H -3.448 -1.261 1.353", "H 0.308 0.405 -2.917", "H 0.971 0.832 -4.257", "H 1.864 1.730 -2.321", "H 2.584 2.005 -0.973", "H -1.693 -2.515 -0.635", "H -0.491 -3.354 -1.153"], "intermediate 1": ["O -0.347 -2.876 0.018", "Si -0.109 -1.341 0.827", "O -1.190 -1.758 2.059", "O 1.536 -1.688 1.064", "Si -0.721 -0.115 -1.121", "Si -0.102 2.136 -1.243", "Ge 0.299 -1.179 -3.006", "Ge -3.083 -0.266 -1.459", "O 0.133 0.334 1.498", "O 0.615 0.391 2.893", "O -2.247 1.585 2.111", "O 3.346 0.099 0.112", "O 2.991 1.627 2.352", "H -1.274 -3.097 -0.145", "H -1.338 -1.053 2.705", "H 1.769 -2.587 0.790", "H -0.408 2.718 -2.582", "H 1.368 2.282 -1.039", "H -0.784 2.986 -0.232", "H 0.241 -0.306 -4.284", "H -0.376 -2.527 -3.349", "H 1.793 -1.475 -2.735", "H -3.539 0.292 -2.828", "H -3.863 0.515 -0.373", "H -3.555 -1.737 -1.383", "H 1.486 0.850 2.762", "H -1.400 1.158 1.835", "H -2.869 1.358 1.403", "H 2.674 -0.570 0.403", "H 2.947 0.536 -0.656", "H 3.179 1.159 1.499", "H 2.827 2.549 2.102"], "saddle 2": ["O 1.114 -2.069 0.926", "Si -0.481 -1.521 0.764", "O -1.409 -1.884 2.119", "O -1.160 -2.847 -0.088", "Si -0.776 -0.004 -1.175", "Si -0.147 2.240 -1.083", "Ge 0.476 -0.962 -2.984", "Ge -3.072 -0.073 -1.848", "O -0.165 0.127 1.188", "O 0.237 0.386 2.770", "O -1.470 2.482 3.001", "O 3.114 -0.457 0.056", "O 2.733 1.358 2.067", "H 1.239 -3.004 0.709", "H -1.264 -1.239 2.827", "H -0.838 -2.970 -0.992", "H -0.324 2.944 -2.386", "H 1.286 2.377 -0.705", "H -0.954 2.986 -0.077", "H 1.993 -0.697 -2.823", "H 0.066 -0.404 -4.368", "H 0.292 -2.499 -3.037", "H -4.004 0.424 -0.717", "H -3.521 -1.507 -2.209", "H -3.353 0.818 -3.084", "H 1.152 0.726 2.606", "H -0.829 1.728 2.927", "H -1.557 2.812 2.094", "H 2.387 -1.075 0.325", "H 2.860 -0.150 -0.828", "H 2.933 0.745 1.315", "H 3.442 1.208 2.710"], "the products' complex": ["O -1.739 2.283 -1.133", "Si -0.692 1.021 -1.301", "O 0.824 1.358 -0.960", "O -0.967 0.534 -2.855", "Si -0.721 -1.222 0.872", "Si 0.928 -0.242 2.229", "Ge -2.615 -1.758 2.236", "Ge 0.133 -3.263 -0.061", "O -1.243 -0.210 -0.323", "O 0.830 -1.446 -3.527", "O 1.441 3.344 0.583", "O -1.182 3.803 1.087", "O 2.534 -0.483 -1.635", "H -1.607 2.856 -0.339", "H 1.223 -1.328 -4.405", "H -0.371 -0.185 -3.176", "H 0.527 1.123 2.666", "H 1.088 -1.084 3.448", "H 2.254 -0.155 1.565", "H -3.728 -2.438 1.407", "H -3.222 -0.491 2.882", "H -2.215 -2.724 3.372", "H 0.094 -4.389 0.997", "H -0.722 -3.717 -1.265", "H 1.595 -3.136 -0.542", "H 2.547 -1.132 -0.915", "H 1.534 -1.162 -2.886", "H 1.234 2.543 -0.008", "H -1.378 4.745 0.973", "H -0.195 3.728 0.991", "H 1.893 0.241 -1.326", "H 1.916 2.986 1.348"]}, "run_times": ["search by a learned potential (OrbMol-v2) plus a model of solvation (32 atoms): 1,110 s on 32 vCPUs (AMD EPYC).", "convergence of saddles, with the descents to their ends, by B3LYP-D4 in C-PCM water, in PySCF, 9 runs (32 atoms): 967 to 2,519 s each on 16 vCPUs (AMD EPYC, Intel Xeon).", "relaxation of the lowest candidates by B3LYP-D4 in C-PCM water, in PySCF, 3 runs (32 atoms): 855 to 1,469 s each on 16 vCPUs (AMD EPYC, Intel Xeon).", "vibrations by B3LYP-D4 in C-PCM water, in PySCF, 5 runs (32 atoms): 1,310 to 2,390 s each on 32 vCPUs (AMD EPYC).", "def2-TZVPD single points in PySCF, in four functionals in SMD water, and in ωB97M-V also in C-PCM and a vacuum, 9 runs (32 atoms): 858 to 1,604 s each on 8 vCPUs (AMD EPYC, Intel Xeon).", "search by a learned potential (OrbMol-v2) plus a model of solvation, 3 runs (12 to 21 atoms): 212 to 329 s each on 16 vCPUs (AMD EPYC).", "relaxation of the lowest candidates by B3LYP-D4 in C-PCM water, in PySCF, 2 runs (20 to 21 atoms): 490 to 645 s each on 8 vCPUs (AMD EPYC).", "vibrations by B3LYP-D4 in C-PCM water, in PySCF, 2 runs (20 to 21 atoms): 478 to 686 s each on 16 vCPUs (AMD EPYC, Intel Xeon).", "relaxation of the lowest candidates by B3LYP-D4 in C-PCM water, in PySCF, 3 runs (3 to 12 atoms): 17 to 139 s each on 4 vCPUs (AMD EPYC).", "vibrations by B3LYP-D4 in C-PCM water, in PySCF, 3 runs (3 to 12 atoms): 7 to 170 s each on 4 vCPUs (AMD EPYC).", "search by a learned potential (OrbMol-v2) plus a model of solvation, 2 runs (3 to 4 atoms): 10 to 60 s each on 4 vCPUs (AMD EPYC).", "def2-TZVPD single points in PySCF, in four functionals in SMD water, and in ωB97M-V also in C-PCM and a vacuum, 5 runs (3 to 21 atoms): 18 to 909 s each on 4 vCPUs (AMD EPYC, Intel Xeon)."]}